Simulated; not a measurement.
{"formula": "CaLa3Co2O8", "space_group": "Cm", "property": "orbital make-up of the electronic states", "method": {"name": "r²SCAN+U (U = 2.3 eV on Co), with Löwdin's projections of the states", "program": "our DFT code", "known_error": "In our tests on eleven compounds of Cr to Ni, VASP's U, which acts on other orbitals than our DFT code's, gave the d states 1 to 9 points more of the valence edge, in one made the lowest empty state another band's, and moved the d states' centre up by up to 0.4 eV and the anion's p down by up to 0.6 in the five where those were compared, while another choice of orbitals often changes a share by 10 to 60% of itself."}, "notes": ["Our DFT code projects the states on free atoms' orbitals, made orthogonal by Löwdin's method, and our own script averages over energy, so counts and shares are approximate.", "A shell's centre is the mean energy of the middle 80% of its filled states, over all its element's atoms, and its marks are the means around their 10% and 90% points. Its count includes its share of the bonds, so a formally empty shell has one too.", "What a shell has below the lowest energy that is counted, as in the 2s bands of N, O and F, is left out, so its count can be short.", "Energies are from the valence-band top, and states are counted down to −12 eV. A shell may have gaps between its marks, so its centre is a mean and needn't be a level. Weight in a distant band can pull a mark far out, and the centre too.", "The U lowers the filled states of the shell that it acts on and raises the empty ones, so these figures depend on its size.", "The shares of the highest filled and the lowest empty state are means over any states that are degenerate with them. Those within 0.3 eV can differ, since a flatter band nearby can outweigh that state.", "The rest of the states lies in shells that aren't named, such as most elements' outer s, or in no orbital, as between the atoms. Most metals' empty p shells aren't projected on, so their neighbours' counts and shares take in part of that weight.", "The empty d shell of Ca is projected on for the shares, and not for the counts.", "The d shells of Ca and La are wide enough to take in part of the neighbours' states, so their weight in the filled states can be too high.", "The f shell of La is empty in the free atom, so its count is mixed in from other states, and its weight in the filled states depends much on the projection.", "The remaining notes are on the crystal's structure and ground state.", "In our tests on oxides, the gap in r²SCAN with a U missed measured ones by 0.5 eV on average, and was about as often too wide as too narrow.", "r²SCAN+U can choose the wrong magnetic order, or give one to a crystal that really has none.", "With a U, an order of the d orbitals can distort a crystal far more than it really does."], "caution": "The crystal's structure or ground state is in some doubt; see the notes after the results.", "values": {"filled_shells": {"La 5d": {"electrons_per_atom": 1.2, "centre_eV": -3.31, "lower_mark_eV": -5.2, "upper_mark_eV": -1.8}, "La 4f": {"electrons_per_atom": 0.2, "centre_eV": -2.44, "lower_mark_eV": -4.4, "upper_mark_eV": -1.2}, "Co 3d": {"electrons_per_atom": 7.1, "centre_eV": -3.37, "lower_mark_eV": -6.0, "upper_mark_eV": -0.7}, "O 2p": {"electrons_per_atom": 5.0, "centre_eV": -2.94, "lower_mark_eV": -5.3, "upper_mark_eV": -1.3}}, "shares_within_0.3_eV_of_the_valence_band_top_percent": {"O 2p": 58, "Co 3d": 34, "La 5d": 2, "La 4f": 1, "the rest": 5}, "shares_within_0.3_eV_of_the_conduction_band_bottom_percent": {"O 2p": 49, "Co 3d": 41, "La 4f": 1, "La 5d": 1, "the rest": 7}, "shares_of_the_highest_filled_state_percent": {"O 2p": 62, "Co 3d": 34, "La 4f": 1, "the rest": 3}, "shares_of_the_lowest_empty_state_percent": {"O 2p": 48, "Co 3d": 39, "La 4f": 1, "La 5d": 1, "Ca 3d": 1, "the rest": 9}}, "structure": {"cell": {"a": 12.599, "b": 5.347, "c": 5.493, "beta": 90.51}, "sites": [["Ca", "2a", 0, 0, 0], ["La", "2a", 0.2161, 0, 0.4985], ["La", "2a", 0.4979, 0, 0.4685], ["La", "2a", 0.7189, 0, 0.975], ["Co", "2a", 0.3629, 0, 0.9847], ["Co", "2a", 0.8639, 0, 0.4853], ["O", "2a", 0.0363, 0, 0.4276], ["O", "2a", 0.1846, 0, 0.9358], ["O", "2a", 0.5344, 0, 0.029], ["O", "2a", 0.6807, 0, 0.5301], ["O", "4b", 0.3464, 0.2541, 0.2421], ["O", "4b", 0.372, 0.2561, 0.7305]], "relaxed_in": "r²SCAN+U (U = 2.3 eV on Co)", "starting_structure": "a calculated one from the Materials Project"}, "ground_state": {"method": "r²SCAN+U", "program": "our DFT code", "energy_above_hull_meV_per_atom": 11, "magnetic_order": "antiferromagnetic"}, "notes_on_the_results": {"notes": ["The remaining notes are on the crystal's structure and ground state.", "The crystal's relaxation began in space group Amm2 with 14 atoms in the primitive cell, and didn't keep that symmetry.", "The electrons with a U may settle in several states, and this is the lowest that a search found in this cell."]}, "run_times": {"this_property": ["Our DFT code, r²SCAN+U single point with density of states, 2 runs (28 atoms, 108 k-points, 550-point k-mesh for the density of states, spin-polarised): 5.5 to 6.7 min each on 16 vCPUs (AMD EPYC).", "Of these, the runs added for the analysis of the shells (methods run: r²SCAN+U) used 89 vCPU-minutes.", "Of these, the runs added for the analysis of the band edges (methods run: r²SCAN+U) used 1.8 vCPU-hours.", "A calculation may also rest on runs that weren't added for it."]}}